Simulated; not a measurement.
{"formula": "K2CeMgTe4", "space_group": "P2/m", "property": "refractive index and optical absorption", "method": {"name": "r²SCAN+rVV10 by independent particles, moved to HSE06's gap, without excitons, local fields, phonons or spin–orbit coupling", "program": "dft", "known_error": "In our tests on 54 crystals with direct gaps over 1.2 eV, it missed the refractive index measured below the gap by 3% on average, while Abbe numbers were about a quarter too high, and absorption near the edge was often only half the measured."}, "notes": ["The onsets share the error of HSE06's gap. In our three tests on gaps that end in an empty f level, HSE06 without spin–orbit coupling lay 0 to 1.1 eV above the measured optical gap.", "Coordinates of k are in the reciprocal axes of the conventional cell.", "The remaining notes are on the crystal's structure and ground state.", "r²SCAN leaves the 4f electron of trivalent Ce at the Fermi level, which can make an insulator a metal. A partly filled 4f shell has several states in r²SCAN, and a calculation can end in one that is up to 0.1 eV per atom above the lowest.", "Without spin–orbit coupling, a narrow gap in r²SCAN+rVV10 of a compound of Sb, Te, Hg or Tl can be too wide as well as too narrow.", "With spin–orbit coupling a gap in r²SCAN+rVV10 is usually too narrow, so it needn't be nearer the real one than the gap without."], "caution": "Some of these results are doubtful; see the notes after them.", "structure": {"cell": {"a": 7.617, "b": 4.482, "c": 8.493, "beta": 108.04}, "sites": [["K", "1a", 0, 0, 0], ["K", "1e", 0.5, 0.5, 0], ["Ce", "1f", 0, 0.5, 0.5], ["Mg", "1g", 0.5, 0, 0.5], ["Te", "2m", 0.2403, 0, 0.7118], ["Te", "2n", 0.2712, 0.5, 0.2988]], "relaxed_in": "r²SCAN+rVV10", "starting_structure": "a calculated one from the Alexandria database"}, "values": {"refractive_index_at_long_wavelengths": 2.61, "electronic_permittivity": 6.84, "refractive_index_at_589_nm": 3.19, "refractive_index_at_589_nm_by_polarisation": {"nearly perpendicular to the ab plane": 2.77, "at 7° from a": 3.37, "along b": 3.41}, "birefringence_at_long_wavelengths": 0.347, "birefringence_at_589_nm": 0.64, "abbe_number": null, "onset_of_direct_absorption_at_1_per_μm_eV": 1.68, "onset_above_band_gap_eV": 0.37, "onset_of_direct_absorption_at_10_per_μm_eV": 1.98, "direct_absorption_at_589_nm_per_μm": 23, "efficiency_of_an_ideal_solar_cell_0.5_μm_thick_by_direct_absorption_percent": 22.6}, "ground_state": {"method": "r²SCAN+rVV10", "program": "dft", "energy_above_hull_meV_per_atom": 64, "magnetic_order": "none"}, "notes_on_the_results": {"notes": ["Every transition is moved up by 0.82 eV, which makes the least direct gap 1.49 eV, as in HSE06. The band gap in HSE06 is 1.31 eV, and without phonons nothing is absorbed between the two.", "The transition across r²SCAN+rVV10's least direct gap, at a point near k = (0, 0.07, 0), is forbidden or nearly so: its Kane energy 2|p|²/m is under 0.01 eV. The first transition at that point whose mean Kane energy is 1 eV or more lies 2.22 eV higher.", "Some polarisation reaches 1 per μm at 1.64 eV, and at 1.76 eV all of them do, a spread of 0.12 eV. The first polarisation lies along b and the last nearly perpendicular to the ab plane, 90° apart.", "Up to 8 eV, the mean ε₂, smoothed by 0.1 eV, has peaks of 6.3 at 2.2 eV, 6.3 at 4.0 eV and 9.0 at 6.3 eV.", "Light of 589 nm lies above the direct gap, so the index there is the real part of a complex one, which we haven't tested and which can change fast with the wavelength. The mean index doesn't rise from 656 nm to 486, where it is 3.23 and 2.39, so it has no Abbe number.", "Sunlight (AM1.5G) offers 35.7 mA/cm² above the band gap of 1.31 eV, of which a film 500 nm thick on a mirror, with no reflection at its front, absorbs 24.6 by direct transitions. With only the radiative loss of a perfect absorber with that gap, a film's efficiency would be 22.6%. That is as uncertain as the absorption near the edge.", "The shift exceeds the gap that it corrects, so the strength of the absorption near the edge is uncertain. If p, d or f levels of Te form a band edge, spin–orbit coupling mixes them, which can brighten a weak or forbidden transition, though not one that parity forbids, and can shrink the spread between polarisations. r²SCAN+rVV10 misplaces the f levels of Ce, so the transitions from or to them are unreliable.", "Spin–orbit coupling, which is left out, narrows the least direct gap by 0.17 eV, and may move the onsets by as much.", "The remaining notes are on the crystal's structure and ground state.", "Its Ce comes out tetravalent, with no moment, which is doubtful in a compound without N, O, F or Cl: in our tests Ce was trivalent in all 30 such compounds that had a gap and a measured structure, though most of their formulas ask for that. So the real crystal, if it exists, may have moments on Ce, and then a narrower gap or none, whatever the method's usual error."]}, "run_times": {"this_property": ["HSE06 single point with band energies (8 atoms, 54 k-points, bands at 9 k-points): 3.2 min on 16 vCPUs (Intel Xeon).", "r²SCAN+rVV10 single point with independent-particle optics (8 atoms, 120 k-points, 60-point k-mesh for the optics, 112 bands, k·p interpolation between the k-points): 2.3 min on 4 vCPUs (Intel Xeon).", "r²SCAN+rVV10 single point with independent-particle optics (8 atoms, 120 k-points, 1 k-point for the optics, 26 empty bands): 89 s on 4 vCPUs (Intel Xeon).", "Together these used 67 vCPU-minutes."]}}